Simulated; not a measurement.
{"formula": "KTaO3", "space_group": "Pm-3m", "property": "relaxed structure and ground state", "method": {"name": "rev-vdW-DF2", "program": "VASP 6.6.1", "in_general": "The crystal is relaxed with density functional theory in VASP, a plane-wave PAW code, using rev-vdW-DF2, a nonlocal van der Waals functional, with spin. DFT starts from a learned potential's guess (PET-MAD or PET-OMat) where that lies near the starting structure, and from the starting structure too where the guess goes far. A few collinear magnetic orders are tried wherever a moment survives, and the relaxation keeps the starting symmetry unless such an order lowers it. All this is at 0 K, for perfectly ordered crystals, without zero-point energy, spin–orbit coupling or a Hubbard U. VASP gives the energies, forces and stresses, and our own optimiser moves the atoms and the cell, with the stress corrected for the finite cutoff."}, "structure": {"cell": {"a": 4.004}, "sites": [["K", "1a", 0, 0, 0], ["Ta", "1b", 0.5, 0.5, 0.5], ["O", "3c", 0, 0.5, 0.5]], "relaxed_in": "rev-vdW-DF2", "starting_structure": "a measured one from the Crystallography Open Database", "before_relaxation": {"space_group": "Pm-3m", "cell": {"a": 3.988}, "sites": [["K", "1a", 0, 0, 0], ["Ta", "1b", 0.5, 0.5, 0.5], ["O", "3c", 0, 0.5, 0.5]]}}, "values": {"volume_Å3_per_atom": 12.84, "density_g_per_cm3": 6.93, "formation_energy_eV_per_atom": -2.85, "band_gap_eV": 2.16, "least_direct_gap_eV": 2.77, "magnetic_order": "none"}, "measured": ["Measured at 298 K: a = 3.988 Å (Zhurova et al., Acta Crystallographica B, 2000; COD 2102087). The relaxed volume is 1.2% larger."], "notes_on_the_results": {"notes": ["Relaxed KTaO₃: space group Pm-3m, 5 atoms in the primitive cell, 12.84 Å³ per atom, 6.93 g/cm³", "Neighbours: K has 12 O at 2.83 Å [KO₁₂ cuboctahedron]. Ta has 6 O at 2.00 Å [TaO₆ octahedron]. O has 2 Ta at 2.00 Å (180° apart) and 4 K at 2.83 Å. The shortest K–Ta distance is 3.47 Å.", "Formation energy: −2.850 eV per atom, from bcc K (space group Im-3m), bcc Ta (space group Im-3m) and O₂ molecules.", "Magnetism: no moments survive from a start with parallel spins.", "Band gap (rev-vdW-DF2): 2.16 eV, indirect, from R to Γ. The least direct gap is 2.77 eV, at Γ."]}, "run_times": {"this_calculation": ["VASP, rev-vdW-DF2 single point, 2 runs (5 atoms): 19 s (5×5×5 k-mesh, spin-polarised, light settings) and 22 s (500 k-points) on 16 vCPUs (AMD EPYC).", "The learned potential PET-OMat, finite-difference Hessian to precondition DFT's relaxation (5 atoms): 9 s on 4 vCPUs (AMD EPYC).", "VASP, rev-vdW-DF2 relaxation (5 atoms, 5×5×5 k-mesh, 3 steps): 33 s on 16 vCPUs (AMD EPYC).", "VASP, rev-vdW-DF2 single point with band energies (5 atoms, 128 k-points, bands at 49 k-points): 22 s on 16 vCPUs (AMD EPYC).", "Together these used 26 vCPU-minutes."]}}